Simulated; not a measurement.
{"formula": "CuGaTeS", "space_group": "Cc", "property": "point defect", "of": {"defect": "N on S's site"}, "method": {"name": "HSE06 supercell at one k-point, with the atoms held where r²SCAN left them after a search in PBEsol, and corrected for its size", "program": "VASP 6.6.1, with our DFT code for the band gap and the permittivities, and pydefect 0.10.1 for the correction"}, "notes": ["Charges from +1 to −1 were calculated, in a supercell of 48 atoms whose images lie 10.6 Å apart. There, at one mean-value k-point, away from Γ, VASP relaxed ten defect structures with PBEsol, and then, with r²SCAN, the best at each charge that the defect held. A relaxation stops, often at its first step in the second functional, once it is predicted to gain under 4 meV more in the first or 8 meV in the second, and that gain is counted. One that runs out of steps may have up to 50 meV left. The size correction (after Kumagai and Oba) uses a static permittivity of 11.8 to 12.9 by axis.", "Only the nearest neighbours are listed, so longer bonds may be left out.", "The remaining notes are on the crystal's structure and ground state.", "r²SCAN puts Cu's and Ag's filled d levels too high, so such a compound's gap is typically 0.6 to 1.1 eV too narrow, and can close."], "caution": "Some of these results are doubtful; see the notes after them.", "structure": {"cell": {"a": 8.021, "b": 8.025, "c": 6.854, "beta": 124.91}, "sites": [["Cu", "4a", 0, 0.1517, 0], ["Ga", "4a", 0.0433, 0.3916, 0.4996], ["Te", "4a", 0.1456, 0.1189, 0.7502], ["S", "4a", 0.1524, 0.3752, 0.2495]], "relaxed_in": "r²SCAN", "starting_structure": "a calculated one from the Open Quantum Materials Database"}, "values": {"host_band_gap_eV": 1.62, "stable_charges": [0, -1], "transition_levels": [{"charges": "0/-1", "above_valence_band_eV": null, "below_conduction_band_eV": null}]}, "ground_state": {"method": "r²SCAN", "program": "our DFT code", "energy_above_hull_meV_per_atom": 40, "magnetic_order": "none"}, "notes_on_the_results": {"notes": ["VASP then ran HSE06 on two of the defect's structures and on the perfect cell, with the atoms held. Those are the states that were stable in r²SCAN or might become so, and the hybrid hasn't tested any other charge. The valence-band top is the perfect cell's highest level, moved by r²SCAN's step from its k-point to the true top, and the gap of 1.6 eV is HSE06's by our DFT code. These values leave out spin–orbit coupling, which narrows the ground state's gap by 0.03 eV.", "A carrier is widely spread in the hybrid. In so small a cell its exchange with itself and the size correction then make its level too deep, so that isn't settled. In our tests such acceptors came out 0.15 to 0.35 eV deeper than measured.", "As the Fermi level rises through the gap, the defect's charge goes from 0 to −1. (0/−1) isn't settled, and came out 0.07 eV above the valence-band top and 1.55 eV below the conduction-band bottom. No positive state was found to be stable in the gap.", "Counting from the valence-band top, the study from r²SCAN's energies, in the same gap, has (0/−1) shallow, about 0.038 eV from the valence-band top by a hydrogen-like model.", "At a charge of −1, it has 2 Ga at 1.91 Å and 2 Cu at 1.99 Å, where S had 2 Cu at 2.29 Å and 2 Ga at 2.34 Å. At a charge of 0, with one unpaired electron and 45% of the atoms' spin on two Cu, one N and one Te, it has 2 Ga at 1.93 Å and 2 Cu at 1.98 Å, where S had 2 Cu at 2.29 Å and 2 Ga at 2.34 Å.", "At a charge of 0 a carrier has a wide orbital, which in so small a cell gains up to 0.12 eV too much by exchange with itself, so it may be bound that much less."], "on_the_method": {"known_error": "Only two deep acceptors' levels were checked, which were 0.06 and 0.13 eV deeper than measured."}}, "run_times": {"this_property": ["Our DFT code, r²SCAN single point (8 atoms, 60 k-points): 13 s on 4 vCPUs (AMD EPYC).", "Our DFT code, HSE06 single point with band energies (8 atoms, 80 k-points, bands at 4 k-points): 2.7 min on 16 vCPUs (AMD EPYC).", "Our DFT code, r²SCAN single point with band energies (8 atoms, 5×5×5 k-mesh, bands at 4 k-points): 18 s on 4 vCPUs (AMD EPYC).", "Our DFT code, r²SCAN DFPT Γ-point phonons, permittivity and Born charges with their ground state (8 atoms, 128 k-points, further k-points of its own for the field's response): 3.0 min on 16 vCPUs (AMD EPYC).", "pydefect, finite-size charge corrections, 10 runs: 2 to 3 s each on 4 vCPUs (AMD EPYC), summing to 22 s.", "Its runs, timed or not, include those on the perfect crystal, and the semilocal search for the defect's structures."]}}